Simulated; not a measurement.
{"formula": "Ru2Rh5Pt5", "space_group": "C2/m", "property": "plasma frequency and Fermi velocity", "method": {"name": "r²SCAN", "program": "The DFT code and BoltzTraP2 26.3.1", "known_error": "In our tests on 28 metals, its plasma frequencies missed the measured ones by 13% in the median and were mostly too high, most of all in the magnets Fe and FeSn, at 1.7 and 2.6 times the measured."}, "notes": ["BoltzTraP2 interpolated the bands from 15062 irreducible k-points. The sums over the Fermi surface are at 300 K, without spin–orbit coupling. The plasma frequency is Drude's, unscreened. All electrons are taken to have one mean free path λ, which isn't calculated. Correlations that make electrons heavier are left out.", "These are the figures of the magnetic order that is given, and can change much with that order.", "The remaining notes are on the crystal's structure and ground state.", "The magnetic orders were compared without spin–orbit coupling, which is strong on Ru, and can change which is lowest.", "r²SCAN can give a metal moments that are too large, or that the real one lacks, and can choose the wrong order."], "values": {"plasma_frequency_eV": 4.76, "rms_fermi_velocity_1e5_m_per_s": 3.26, "resistivity_times_mean_free_path_1e-16_ohm_m2": 7.91, "lowest_plasma_frequency_eV": 4.54, "highest_plasma_frequency_eV": 4.97, "resistivity_times_mean_free_path_along_best_axis_1e-16_ohm_m2": 7.19, "resistivity_times_mean_free_path_along_worst_axis_1e-16_ohm_m2": 8.63}, "structure": {"cell": {"a": 11.58, "b": 3.855, "c": 8.634, "beta": 116.5}, "sites": [["Ru", "4i", 0.0848, 0, 0.7476], ["Rh", "2a", 0, 0, 0], ["Rh", "4i", 0.1665, 0, 0.4988], ["Rh", "4i", 0.2557, 0, 0.2538], ["Pt", "2d", 0, 0.5, 0.5], ["Pt", "4i", 0.333, 0, 0.9984], ["Pt", "4i", 0.4175, 0, 0.7483]], "relaxed_in": "r²SCAN", "starting_structure": "a calculated one from the Alexandria database"}, "ground_state": {"method": "r²SCAN", "program": "dft", "energy_above_hull_meV_per_atom": 30, "magnetic_order": "antiferromagnetic"}, "notes_on_the_results": {"notes": ["The plasma frequency is 4.97 eV along b, 4.75 at 7° from the normal to the ab plane and 4.54 at 7° from a, with a root mean square of 4.76. On their own k-mesh, these sums have 1.17 states per eV and atom at the Fermi level.", "The resistivity times λ is 7.19 × 10⁻¹⁶ Ω m² along b, 8.05 at 12° from the normal to the bc plane and 8.63 at 12° from c, with a harmonic mean of 7.91."]}, "run_times": {"this_property": ["r²SCAN single point with band energies, 70 runs (12 atoms, 525 k-points, spin-polarised): from 1.7 min (bands at 283 k-points) to 9.7 min (bands at 407 k-points) on 16 vCPUs (Intel Xeon), summing to 3.9 h.", "BoltzTraP2, band interpolation and Boltzmann transport, 4 runs (12 atoms, 28 bands): from 7 s (124 irreducible k-points) to 39 s (2,378 irreducible k-points) on 4 vCPUs (AMD EPYC), summing to 67 s.", "BoltzTraP2, band interpolation and Boltzmann transport, 2 runs (12 atoms, 28 bands): 2.3 min (6,860 irreducible k-points) and 12 min (15,062 irreducible k-points) on 32 vCPUs.", "Together these used 69 vCPU-hours."]}}